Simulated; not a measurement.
{"step": "Rh(C2H4)2* → Rh(C2H4)* + C2H4*", "face": "RhAl(110)", "about": "Part of a network of reactions for the thermal atomic layer deposition of RhAl on itself. The slab was cut from the crystal at rev-vdW-DF2's lattice (a = 2.990 Å), and is 6.4 Å thick, with its lowest 50% of atoms held and Al and Rh outermost. In rev-vdW-DF2 it had the lowest surface energy of 8 endings of 5 low-index faces that aren't polar, each in its smallest cell, at chemical potentials midway between those of the film's equilibria with its two neighbouring solids. In rev-vdW-DF2's tests of this slab with Cl, CO and an adatom, a finer k-mesh than the energies' moved an energy of adsorption by up to 0.04 eV (2.3%), a wider cell (where the site was the same) by 0.009 eV (0.5%), and more held layers by 0.06 eV (3.7%), where the percentages are of those energies' mean size.", "method": "Plane-wave PAW DFT in our DFT code. rev-vdW-DF2 made the structures and vibrations, from starts that learned potentials proposed, and r²SCAN+rVV10, optB88-vdW and RPBE are single points on those structures. optB88-vdW is close kin to rev-vdW-DF2, so their agreement shows little, and RPBE has no dispersion, so it binds large fragments too weakly. A star marks what is adsorbed. Each fragment is alone in its cell on a clean face, where a film that grows is crowded and rough. Energies are electronic, with no zero-point energy unless they say so. The slab is Al32Rh32, with its lowest 32 atoms held, in a cell of 1.01 nm² by 25 Å, with a dipole correction. Its k-mesh is 2×2 shifted for structures and 3×3 for energies, which are extrapolated from a Gaussian smearing of 0.2 eV. Each energy had a search for lower electronic states. rev-vdW-DF2's also tested for a magnet, and the other methods have spin only where it found one. Wavenumbers are with the slab held still, so by the reduced mass the stretch of a bond to one of its atoms is too low, by up to about half where that atom is much the lighter. Reactants and products are each at their lowest found, and apart, from runs that aren't among those timed here. Atoms count as bonded within 1.22 times the sum of their covalent radii plus 0.1 Å, and hollows of different stacking aren't told apart.", "search": "The learned potential PET-MAD began 32 scans, and refined the lowest, which it also tried at 24 other places. Another learned potential climbed from 32 copies of the lowest tops. DFT tried 3 of the lowest paths, and a lower one may exist. Moves between sites and conformers are taken to be faster than the step. One calculator jumped between all these structures, which is the likely cause of any warning on its trajectory's energy.", "known_errors": ["Against 15 barriers of small molecules on Ru, Rh, Ir and NiAl, derived from measurements (three are those of functionals that match molecular beams, one of them RPBE), the mean absolute error was 0.41 eV (46% of the mean size) in rev-vdW-DF2, 0.50 (55%) in r²SCAN+rVV10, 0.35 (39%) in optB88-vdW and 0.16 (18%) in RPBE. On average rev-vdW-DF2 put the 7 from the gas 0.56 eV (77%) too low, the 5 splittings on the surface 0.29 eV (31%) too low and the 3 recombinations 0.28 eV (22%) too high. In rev-vdW-DF2, 29 differences between them of over 0.2 eV (0.87 on average) were 58% off, and 86% had the right sign. So rev-vdW-DF2 missed our pass mark (0.2 eV and 25%, with differences under 50% off and 85% right in sign). RPBE met it. Trends between faces are barely tested. No measured case had a halogen, a precursor or a large ligand, or was on Mo or a silicide.", "In all 26 whole reactions that were checked against tabulated enthalpies (of metal halides, carbonyls and RuO₄), all four methods put the way from the gaseous precursor to the film too far uphill, by a mean 1.6 to 1.9 eV a molecule (47% to 57% of the mean size). Their spread doesn't show this error, and how it's shared among the steps is unknown.", "A random 162 steps were searched again on PET-MAD alone, about three times as hard and from another seed. In rev-vdW-DF2 its top was over 0.1 eV lower (about 14% of a typical barrier) in 24, and that much higher in 11. Only 10 of the lower ones were converged saddles that lead to the products, and those were at most 0.5 eV lower.", "As a test of the program alone, VASP made r²SCAN+rVV10 single points on the same structures for 1099 steps of smaller fragments without spin. Its barriers differed from our DFT code's by a mean 0.004 eV (0.6% of their mean size), and by at most 0.03."], "outcome": "The top is a saddle that was converged on DFT's forces, with a negative curvature along its mode. DFT relaxations from its two sides gave the structures before and after it. Those could stop at 0.05 eV/Å, so either may be a shelf and no true minimum.", "reaction_energy_eV": {"rev-vdW-DF2": 0.02, "r²SCAN+rVV10": 0.01, "optB88-vdW": 0.05, "RPBE": -0.02, "range": "0.07 eV, of values near zero (0.04 eV without RPBE)", "signs": "too near zero to tell"}, "in_rev-vdW-DF2": {"apart": {"Rh(C2H4)2*": "Rh to 2 Al and 2 Rh", "Rh(C2H4)*": "Rh to 2 Al and 2 Rh", "C2H4*": "C to 1 Rh (×2)"}, "along_the_path": {"before": {"eV_against_the_top_on_the_structures_mesh": -0.81, "parting_Rh1–C5_Å": 2.31, "bonded": "Rh to 2 Al and 2 Rh; C to 1 Al and 1 Rh; C to 1 Rh"}, "top": {"eV_against_the_top_on_the_structures_mesh": 0.0, "parting_Rh1–C5_Å": 3.42, "bonded": "Rh to 2 Al and 1 Rh; C to 1 Rh (×2)"}, "after": {"eV_against_the_top_on_the_structures_mesh": -0.47, "parting_Rh1–C5_Å": 4.01, "bonded": "Rh to 2 Al and 2 Rh; C to 1 Rh (×2)"}}, "at_the_top": {"bonds_to_the_slab_Å": {"Rh1–Al(s)": [2.37, 2.92], "Rh1–Rh(s)": [2.54], "C2–Rh(s)": [2.26], "C5–Rh(s)": [2.24]}, "own_bonds_Å": {"C2–C5": 1.41, "Rh1–C8": 2.16, "Rh1–C11": 2.11, "C8–C11": 1.4}, "bader_charge_e": -0.72, "bader_charges_e": {"Rh1": -0.45, "C2": -0.16, "C5": -0.12, "C8": -0.1, "C11": -0.11}, "work_function_eV": {"clean": 5.05, "with_it": 4.41}, "d_band_centre_of_the_bonded_atoms_when_clean_eV": -1.61, "largest_move_of_a_slab_atom_Å": 0.27, "wavenumbers_cm-1": "47i 61 79 87 98 127 131 154 160 279 366 406 417 591 650 780 815 856 870 897 903 921 944 1176 1185 1186 1207 1392 1402 1460 1479 2944 2989 2992 3002 3064 3067 3087 3095", "structure_Å": "Rh1 0.00 0.00 1.87; C2 -3.17 2.33 2.14; H3 -4.02 3.00 2.31; H4 -3.36 1.28 2.39; C5 -1.87 2.85 2.24; H6 -1.71 3.91 2.44; H7 -1.06 2.19 2.58; C8 -1.53 -0.80 3.16; H9 -1.98 0.05 3.68; H10 -2.24 -1.46 2.67; C11 -0.26 -1.26 3.54; H12 0.29 -0.79 4.36; H13 0.05 -2.28 3.30; Al(s) -1.45 -0.04 0.00; Al(s) 0.40 2.30 0.10; Rh(s) 1.36 -0.07 -0.28; Rh(s) -2.26 2.46 0.07"}}, "run_times": ["a search for a fragment's poses with the learned potential PET-MAD (77 atoms): 473 s on 16 vCPUs (Intel Xeon).", "a search for a step's saddles with the learned potential PET-MAD (77 atoms): 953 s on 16 vCPUs (AMD EPYC).", "rev-vdW-DF2 search for a saddle and its ends in our DFT code, with the learned potential PET-MAD choosing the steps, 2 runs (77 atoms): 328 to 2,528 s each on 16 vCPUs (AMD EPYC, Intel Xeon).", "rev-vdW-DF2 relaxation of a slab in our DFT code (64 atoms): 21 s on 16 vCPUs (AMD EPYC).", "rev-vdW-DF2 single point on a slab in our DFT code, with a search for lower electronic states, 3 runs (64 to 77 atoms): 12 to 567 s each on 16 vCPUs (AMD EPYC, Intel Xeon).", "r²SCAN+rVV10 single point on a slab in our DFT code, with a search for lower electronic states, 2 runs (64 to 77 atoms): 72 to 367 s each on 16 vCPUs (AMD EPYC).", "optB88-vdW single point on a slab in our DFT code, with a search for lower electronic states, 2 runs (64 to 77 atoms): 21 to 40 s each on 16 vCPUs (AMD EPYC).", "RPBE single point on a slab in our DFT code, with a search for lower electronic states, 2 runs (64 to 77 atoms): 18 to 28 s each on 16 vCPUs (AMD EPYC).", "searches for saddles and their ends with a learned potential, and not DFT (77 atoms): 12 s on one shared H100.", "rev-vdW-DF2 force constants of an adsorbate by finite differences in our DFT code, 3 runs (77 atoms): 242 to 369 s each on 16 vCPUs (AMD EPYC)."]}